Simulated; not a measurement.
{"formula": "RhSi", "space_group": "P2_13", "property": "Seebeck coefficient against doping and temperature", "of": {"carriers": "holes"}, "method": {"name": "Boltzmann equation at a constant relaxation time, on r²SCAN's bands with spin–orbit coupling", "program": "The DFT code and BoltzTraP2 26.3.1", "known_error": "In our tests on six undoped semimetals at 300 K, it had the wrong sign in four, and missed the measured coefficients by 9 to 177 μV/K. In later tests with the DFT code on ScAs and WSi₂, whose bands overlap by over 1 eV, it had the right signs, and missed their small coefficients by up to 7 μV/K. Our only test on a doped crystal whose bands overlap by over 0.1 eV in r²SCAN was Cu₃SbSe₄, which is really a semiconductor, and there it missed measured coefficients by up to 340 μV/K."}, "notes": ["BoltzTraP2 interpolated the bands from 703 k-points that symmetry leaves distinct, and misses further points near the edges by about 2 meV.", "Each mass is that of one parabolic band with as many holes and the same conductivity or Seebeck coefficient. Those are of the holes alone, and count the undoped crystal's own among them.", "While one sign of carrier conducts, the coefficient depends on how the relaxation time changes with energy, and not on its length. The second set of values has scattering in proportion to the density of states, which in doped crystals missed measurements by more, nearly always falling short, and sometimes had the wrong sign. Among undoped semimetals it had the measured sign in CoSi, NbP, NbAs, TaAs and ScAs, but on r²SCAN's bands not in Fe₂VAl.", "Doping only moves the Fermi level in the static crystal's bands, which is crude at 10²¹ per cm³. Phonon drag and polarons are left out, and whether the crystal can be so doped or so heated isn't calculated.", "The remaining notes are on the crystal's structure and ground state.", "A real form can lie above another if it is made at high pressure or temperature. DFT can also misrank two forms, as r²SCAN puts rutile above anatase, and hcp Co above bcc."], "caution": "Some of these results are doubtful; see the notes after them.", "values": {"net_doping_per_cm3": [1e+18, 1e+19, 1e+20, 1e+21], "seebeck_coefficient_microvolt_per_K": {"300 K": [15, 16, 18, 34], "600 K": [23, 23, 28, 56], "900 K": [22, 22, 27, 63]}, "seebeck_coefficient_with_scattering_by_density_of_states_microvolt_per_K": {"300 K": [-35, -34, -27, -1], "600 K": [-64, -64, -62, -34], "900 K": [-63, -63, -64, -59]}, "conductivity_over_relaxation_time_1e18_per_ohm_m_s": {"300 K": [42, 42, 43, 58], "600 K": [47, 47, 48, 60], "900 K": [54, 54, 55, 64]}, "undoped_seebeck_coefficient_microvolt_per_K": {"300 K": 15, "600 K": 23, "900 K": 22}, "undoped_seebeck_coefficient_with_scattering_by_density_of_states_microvolt_per_K": {"300 K": -35, "600 K": -64, "900 K": -63}, "undoped_conductivity_over_relaxation_time_1e18_per_ohm_m_s": {"300 K": 42, "600 K": 47, "900 K": 54}, "undoped_carriers_of_each_sign_per_cm3": {"300 K": 4.8e+20, "600 K": 5.5e+20, "900 K": 6.7e+20}, "fermi_level_below_the_valence_band_top_eV": {"300 K": [0.09, 0.09, 0.1, 0.18], "600 K": [0.07, 0.07, 0.08, 0.16], "900 K": [0.05, 0.05, 0.06, 0.14]}, "conductivity_mass_in_electron_masses": {"300 K": [1.1, 1.1, 1.1, 0.96], "600 K": [1.0, 1.0, 1.0, 1.0], "900 K": [1.1, 1.1, 1.1, 1.1]}, "seebeck_mass_in_electron_masses": {"300 K": [2.7, 2.7, 2.7, 2.9], "600 K": [2.9, 2.9, 2.9, 3.0], "900 K": [3.0, 3.0, 3.0, 3.1]}, "highest_power_factor_over_relaxation_time_1e10_W_per_m_K2_s": {"300 K": 6.9, "600 K": 19, "900 K": 25}, "doping_at_that_power_factor_per_cm3": {"300 K": 1e+21, "600 K": 1e+21, "900 K": 1e+21}, "seebeck_coefficient_at_that_power_factor_microvolt_per_K": {"300 K": 34, "600 K": 56, "900 K": 63}, "overlap_of_these_bands_eV": 0.55}, "structure": {"cell": {"a": 4.682}, "sites": [["Rh", "4a", 0.0974, 0.0974, 0.0974], ["Si", "4a", 0.408, 0.408, 0.408]], "relaxed_in": "r²SCAN", "starting_structure": "a calculated one from the Materials Project"}, "ground_state": {"method": "r²SCAN", "program": "dft", "energy_above_hull_meV_per_atom": 39, "magnetic_order": "none"}, "notes_on_the_results": {"notes": ["The undoped crystal's own electrons and holes change the coefficient by 10 μV/K or more up to 10²¹ per cm³ at 300 K, up to 10²¹ at 600 K and up to 10²¹ at 900 K, and the second set's often at heavier doping and lower temperature too. Those values hang on the overlap, and on giving electrons and holes the same relaxation time. HSE06 gives these bands no gap.", "The bands have an overlap of 0.55 eV, against an overlap of 0.55 eV without spin–orbit coupling. A narrow gap or an overlap can change much with the method, and these results with it.", "Within 0.3 eV of their top, the valence bands have maxima at Γ (one valley) and at M (3 valleys, shared by 2 bands, 0.11 eV lower). Valleys with a barrier of under 15 meV between them count as one.", "If the real crystal has a gap, even HSE06 may leave it too narrow or closed, since the structure was relaxed without one, which can move the bonds that set it.", "The undoped values hang on the overlap, and the coefficient above all on the assumption that electrons and holes have the same relaxation time. At 300, 600 and 900 K the two sets disagree even in its sign, so the bands alone don't settle it.", "The highest power factor is sought among the dopings of 10¹⁷ to 10²¹ per cm³ that give the coefficient the carriers' own sign, and leave the Fermi level within 0.5 eV of the overlap. At 300, 600 and 900 K it is still rising at one of those limits. At 300, 600 and 900 K its coefficient is under 100 μV/K in size, so the carriers' own conduction of heat would leave a poor thermoelectric.", "The remaining notes are on the crystal's structure and ground state.", "The crystal lies 39 meV per atom above another structure of this formula, one from the Materials Project in space group Pnma."]}, "run_times": {"this_property": ["r²SCAN+SOC single point with band energies, 4 runs (8 atoms, 500 k-points): from 9 s (bands at 35 k-points) to 43 s (bands at 256 k-points) on 16 vCPUs (Intel Xeon), summing to 1.9 min.", "BoltzTraP2, band interpolation and Boltzmann transport (8 atoms, 18 bands, 703 irreducible k-points): 34 s on 4 vCPUs (AMD EPYC).", "BoltzTraP2, band interpolation and search for valleys (8 atoms, 18 bands, 703 irreducible k-points): 27 s on 4 vCPUs (AMD EPYC).", "Together these used 34 vCPU-minutes."]}}